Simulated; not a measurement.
{"formula": "NaDyO2", "space_group": "I4_1/amd", "property": "refractive index and optical absorption", "method": {"name": "r²SCAN by independent particles, moved to HSE06's gap, without excitons, local fields, phonons or spin–orbit coupling", "program": "our DFT code", "known_error": "We have no test with 4f electrons held in the core, and in our tests on 54 other crystals with direct gaps over 1.2 eV, it missed the refractive index measured below the gap by 3% on average."}, "notes": ["The 4f electrons of Dy are held in the core, so every transition from or to them is missing, and the real crystal can absorb light below these onsets.", "The remaining notes are on the crystal's structure and ground state.", "Dy is calculated as trivalent, with its 4f electrons held in the core, so their moment and levels are left out. Its PAW file is pslibrary's, regenerated with an added f projector that was set by agreement with VASP.", "The gap in r²SCAN is usually too narrow, but the 4f levels that are left out, above all Pr's and Tb's, can really lie inside a wide gap, and make the real one narrower still."], "structure": {"origin_choice": 2, "cell": {"a": 4.588, "c": 10.255}, "sites": [["Na", "4a", 0, 0.75, 0.125], ["Dy", "4b", 0, 0.25, 0.375], ["O", "8e", 0, 0.25, 0.1527]], "relaxed_in": "r²SCAN", "starting_structure": "a calculated one from the Materials Project"}, "values": {"refractive_index_at_long_wavelengths": 1.83, "electronic_permittivity": 3.35, "refractive_index_at_589_nm": 1.86, "refractive_index_at_589_nm_by_polarisation": {"across c": 1.85, "along c": 1.88}, "birefringence_at_long_wavelengths": 0.032, "birefringence_at_589_nm": 0.033, "abbe_number": 41, "onset_of_direct_absorption_at_1_per_μm_eV": 5.76, "onset_above_band_gap_eV": 0.02, "onset_of_direct_absorption_at_10_per_μm_eV": 6.33, "direct_absorption_at_589_nm_per_μm": 0, "efficiency_of_an_ideal_solar_cell_0.5_μm_thick_by_direct_absorption_percent": 0.0}, "ground_state": {"method": "r²SCAN", "program": "our DFT code", "energy_above_hull_meV_per_atom": 0, "magnetic_order_without_4f_moments": "none"}, "notes_on_the_results": {"notes": ["Every transition is moved up by 0.90 eV, which makes the least direct gap 5.75 eV, as in HSE06. That is also its band gap, to within 0.02 eV.", "The transition across r²SCAN's least direct gap, at Γ, is allowed: its Kane energy 2|p|²/m is 3.45 eV, as a mean over polarisations (5.2 across c and 0.00 along c). That is summed over the 2 transitions within about 0.03 eV of the lowest. Another strong transition lies only 0.12 eV higher, and isn't counted.", "The polarisations' onsets lie close together: their spread, from where one reaches 1 per μm to where all do, is 0.08 eV.", "Up to 13 eV, the mean ε₂, smoothed by 0.1 eV, has peaks of 4.8 at 8.5 eV, 4.0 at 9.3 eV, 4.0 at 10.4 eV and 3.1 at 12.1 eV.", "The onsets share the error of HSE06's gap. In our tests on crystals other than halides to which it gave 4 to 6 eV, HSE06 missed 14 measured band gaps by 0.4 eV on average, nearly always too narrow, and 28 edges of absorption by as much, either way."]}, "run_times": {"this_property": ["Our DFT code, HSE06 single point with band energies (8 atoms, 75 k-points, bands at 6 k-points): 51 s on 16 vCPUs (Intel Xeon).", "Our DFT code, r²SCAN single point with independent-particle optics (8 atoms, 147 k-points, 67 bands, k·p interpolation between the k-points): 41 s on 4 vCPUs (Intel Xeon).", "Our DFT code, r²SCAN single point with independent-particle optics (8 atoms, 147 k-points, 1 k-point for the optics, 26 empty bands): 11 s on 4 vCPUs (Intel Xeon).", "Together these used 17 vCPU-minutes."]}}